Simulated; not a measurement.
{"formula": "Rb8O5", "space_group": "C2/m", "property": "magnetic ground state among collinear orders", "method": {"name": "r²SCAN+rVV10", "program": "dft", "known_error": "On oxides and halides that come out as metals without a U in our tests, it told rightly whether a magnet has a net moment or is an antiferromagnet in 25 of 44, and gave moments to 32 of 38 that have no magnetic order. Its competing phases and elements may have used any of our builds. Put on one zero, their energies agreed within 0.13 meV per atom in nine of ten, but about one magnetic run in fifty ended in another state."}, "notes": ["The moments are spins alone, and a site's is that within a sphere whose radius is about 0.4 of its atom's shortest bond.", "A label such as O1 counts that element's sites, in the structure's order.", "r²SCAN+rVV10 can give a metal moments that are too large, or that the real one lacks, and can choose the wrong order."], "caution": "Some of these results are doubtful; see the notes after them.", "structure": {"cell": {"a": 12.068, "b": 8.359, "c": 9.013, "beta": 127.01}, "sites": [["Rb", "4i", 0.0113, 0, 0.7008], ["Rb", "4i", 0.4647, 0, 0.6753], ["Rb", "8j", 0.2237, 0.2226, 0.1737], ["O", "2a", 0, 0, 0], ["O", "4h", 0, 0.2617, 0.5], ["O", "4i", 0.2862, 0, -0.0002]], "relaxed_in": "r²SCAN+rVV10", "starting_structure": "a calculated one from the Alexandria database"}, "values": {"magnetic_order": "antiferromagnetic", "kind_of_order_is_decided_in_this_method": false, "net_moment_μB_per_formula_unit": 0.0, "site_moments_μB": {"O1": [0.73, -0.73], "O2": [0.3, -0.3], "O3": [0.36, -0.36]}, "list_of_orders": [{"order": "parallel spins", "energy_meV_per_magnetic_atom": 0}, {"order": "the ground state's order (spins opposed in none of the O1–O3 pairs at 3.46 Å, half of the O3–O3 pairs at 4.28 Å and all at 7.24 Å)", "energy_meV_per_magnetic_atom": 8.2}, {"order": "spins opposed in none of the O1–O3 pairs at 3.46 Å, half of the O3–O3 pairs at 4.28 Å and none at 7.24 Å", "energy_meV_per_magnetic_atom": 21}, {"order": "spins opposed in all of the O1–O3 pairs at 3.46 Å, half of the O3–O3 pairs at 4.28 Å and none at 7.24 Å", "energy_meV_per_magnetic_atom": 102}]}, "ground_state": {"method": "r²SCAN+rVV10", "program": "dft", "energy_above_hull_meV_per_atom": 123}, "notes_on_the_results": {"notes": ["By their coarse meshes of k-points, the list's energies can be several meV off.", "The magnetic order is undecided, since the lowest states are too close to rank with confidence. One of them has a net moment of 2.0 μB per formula unit, and the values are for another. Spins are opposed in half of the O1–O1 pairs at 7.34 Å and in 2/3 at 8.35 Å. The spins form alternating (110) layers, 6.3 Å apart.", "This is the lowest state found from 22 collinear starts. The list's distances and energies, per magnetic atom, are from rougher runs with fewer k-points, on the structure relaxed from parallel spins. With the two compared states relaxed and with the full k-points, this state lies 1.7 meV per magnetic atom below parallel spins. The list leaves out further states, from +27 up. The atoms that count as magnetic here are 1/5 of the O.", "In its magnetic order, a distortion strains the crystal by up to 0.2% and shifts atoms by up to 0.05 Å, which is averaged out in the structure that is given.", "The crystal's carriers and moments are those of holes in its anions' p bands. A functional without exact exchange spreads such holes too far, and so can a hybrid on the same symmetric structure. A real crystal would probably trap them, on single anions or in bonds between two, and not be a magnetic metal."]}}